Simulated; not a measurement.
{"formula": "Nb2CP", "space_group": "P6_3/mmc", "property": "electron–phonon coupling and superconductivity", "method": {"name": "Harmonic phonons and their coupling to the electrons by linear response in r²SCAN, without spin–orbit coupling, and then the isotropic Eliashberg equations, with an assumed μ* of 0.13, the conventional value (arXiv:cond-mat/9604124), which we take at the phonons' root mean square energy", "program": "dft", "known_error": "In our tests on 39 superconductors it gave 0.3 to 5.5 times the measured transition temperature, and typically 1.3 times, on 20 its λ was typically 1.5 times the value inferred from experiment, and a few metals that hardly superconduct, or don't, got transitions of up to 12 K."}, "notes": ["The mesh of phonons stands for a supercell 12 Å wide. The electrons' smearing of 0.4 eV, with which the phonons were calculated, can hide a weak charge-density wave. For the sums over the Fermi surface, the phonons and their coupling were interpolated onto a much denser mesh.", "Our own script gets the gap at 0 K, which is Δ and not 2Δ, from the isotropic transition by Mitrović's fit, the coherence length from that gap, and the penetration depth from λ and the plasma energy, as means over directions for a crystal without defects."], "caution": "Some of these results are doubtful; see the notes after them.", "structure": {"cell": {"a": 3.305, "c": 11.549}, "sites": [["Nb", "4f", "1/3", "2/3", 0.5996], ["C", "2a", 0, 0, 0], ["P", "2c", "1/3", "2/3", 0.25]], "relaxed_in": "r²SCAN", "starting_structure": "a calculated one from the Materials Project"}, "values": {"electron_phonon_coupling_lambda": 0.46, "lambda_by_the_element_that_moves": {"Nb": 0.31, "C": 0.08, "P": 0.08}, "three_lowest_branches_share_of_lambda_percent": 25, "most_strongly_coupled_share_of_the_zone_that_gives_half_of_lambda_percent": 41, "superconducting_temperature_K": 1.4, "superconducting_temperature_at_other_mu_star_K": {"0.10": 2.6, "0.16": 0.61}, "superconducting_temperature_anisotropic_K": 1.5, "superconducting_temperature_by_mcmillans_formula_K": 1.6, "superconducting_temperature_by_allen_and_dynes_formula_K": 1.6, "superconducting_gap_meV": 0.21, "gap_spread_percent": 48, "london_penetration_depth_nm": 46, "coherence_length_nm": 440, "sommerfeld_coefficient_with_phonon_enhancement_mJ_per_K2_per_mol_of_formula_units": 4.6, "states_of_both_spins_at_fermi_level_per_eV_per_atom": 0.33, "plasma_energy_eV": 5.1, "root_mean_square_fermi_speed_1e6_m_per_s": 0.64, "coupling_weighted_logarithmic_mean_phonon_energy_meV": 29, "coupling_weighted_root_mean_square_phonon_energy_meV": 38, "lambda_times_mean_square_phonon_energy_meV2": 660, "phonon_energy_below_which_half_of_lambda_lies_meV": 26, "highest_phonon_energy_meV": 76}, "ground_state": {"method": "r²SCAN", "program": "dft", "energy_above_hull_meV_per_atom": 11, "magnetic_order": "none"}, "notes_on_the_results": {"notes": ["The anisotropic transition temperature is from equations that let the gap vary over the Fermi surface, and follow the density of states away from the Fermi level. At a quarter of that temperature, the middle 90% of the states at the Fermi level have gaps of 0.17 to 0.28 meV, a spread of 48% of their mean.", "With an eighth of the points on the mesh for the Fermi surface, λ comes out 1% lower, and the transition within 0.1 K. The full mesh's density of states is within 3% of the converged one. The phonons' own mesh wasn't refined. At q = (0, 0, 0.5) and q = (0.5, 0, 0.5) in the reciprocal axes of the cell that is given, where a distortion would double the primitive cell, the phonons are merely interpolated, so an instability there could be missed."]}, "run_times": {"this_property": ["r²SCAN single point, 2 runs (8 atoms): 5 s (98 k-points) and 8 s (1,125 k-points) on 4 vCPUs (AMD EPYC).", "r²SCAN relaxation (8 atoms, 484 k-points, 4 steps): 10 s on 4 vCPUs (AMD EPYC).", "r²SCAN DFPT electron–phonon coupling with its ground state, Boltzmann resistivity and Eliashberg equations (8 atoms, 432 k-points, 16-point q-mesh, 8,192-point fine k- and q-mesh): 16 min on 60 vCPUs (Intel Xeon).", "Together these used 16 vCPU-hours."]}}